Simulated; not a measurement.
{"formula": "LaYO2(O2)", "space_group": "Cm", "property": "second-order optical susceptibility", "method": {"name": "r²SCAN perturbation theory to third order, for the electrons at low frequency with the ions held", "program": "The DFT code, with our own scripts for the figures over directions", "known_error": "In our tests on 17 crystals with gaps over 1.5 eV in r²SCAN, a main entry was typically 15% from the one measured with infrared light and at worst 3 times it, in NaNO₂, and small entries were far rougher."}, "notes": ["The response has local fields but no excitons, and keeps r²SCAN's own gap, which is about 4.2 eV on its k-mesh, though a mesh can miss the band edges.", "d is half of χ⁽²⁾, in Voigt's notation with x along a, y along b and z normal to both. Symmetry, and Kleinman's at low frequency, gives the entries that aren't listed, and all change sign in the inverted crystal.", "A powder's d is Kurtz and Perry's root mean square over orientations, which ignores phase matching. The largest d is a size, without its sign.", "Miller's ratio is the powder's d over the cube of the mean linear susceptibility.", "The remaining notes are on the crystal's structure and ground state.", "The gap in r²SCAN is typically 20 to 30% too narrow, by our tests."], "structure": {"cell": {"a": 6.66, "b": 3.981, "c": 6.462, "beta": 98.01}, "sites": [["La", "2a", 0, 0, 0], ["Y", "2a", 0.398, 0, 0.4614], ["O", "2a", 0.0522, 0, 0.387], ["O", "2a", 0.3546, 0, 0.1062], ["O", "2a", 0.624, 0, 0.7869], ["O", "2a", 0.7826, 0, 0.6462]], "relaxed_in": "r²SCAN", "starting_structure": "a calculated one from the Alexandria database"}, "values": {"powder_d_pm_per_V": 3.44, "largest_d_with_pump_and_harmonic_polarised_alike_pm_per_V": 8.12, "light_polarised_for_that_d": "at θ = 47° from z and φ = 180° from x", "d_pm_per_V": {"d31": -3.13, "d11": 2.83, "d13": 2.69, "d33": -2.65, "d32": 0.79, "d12": 0.4}, "refractive_indices_for_light_polarised": {"along b": 1.97, "at θ = 36° from z and φ = 0° from x": 1.978, "at θ = 54° from z and φ = 180° from x": 2.077}, "miller_ratio_pm_per_V": 0.123}, "ground_state": {"method": "r²SCAN", "program": "dft", "energy_above_hull_meV_per_atom": 28, "magnetic_order": "none"}, "run_times": {"this_property": ["r²SCAN DFPT Raman tensors and χ⁽²⁾ with their ground state (6 atoms, 48 k-points, 75-point k-mesh for the density and further k-points of its own for the field's response): 5 s on one H100 GPU."]}}